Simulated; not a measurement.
{"formula": "Fe0.5Zn0.5Ta2O6", "space_group": "P4_2/mnm", "property": "random alloy", "of": {"alloy": "Fe1-xZnxTa2O6", "x": 0.5}, "method": {"name": "r²SCAN+U (U = 2.5 eV on Fe) on a special quasirandom cell of 108 atoms, at 0 K and without the entropy of mixing; the gap is HSE06's without spin–orbit coupling, from that cell's highest filled level to its lowest empty one", "program": "The DFT code, and icet 4.0 for the arrangement", "known_error": "In our tests on 44 magnetic insulators of 3d metals, HSE06 missed the measured gap, mostly an edge of absorption, by 0.7 eV on average, and was usually too wide."}, "notes": ["The gap is that of one small arrangement, whose outermost levels may lie on a few atoms, so it can differ in a larger cell.", "In our tests two codes' mixing energies differed by up to 1.3 meV per atom, which here would be 0.05 eV in the interaction parameter.", "r²SCAN+U can choose the wrong magnetic order for an end member, or give one to a crystal that really has none.", "The cell has only 12 shared sites, so it is a rough stand-in for a random alloy.", "The distances are means over each shared site's 6 nearest atoms."], "structure": {"cell": {"a": 4.755, "c": 9.194}, "sites": [[{"Fe": 0.5, "Zn": 0.5}, "2a", 0, 0, 0], ["Ta", "4e", 0, 0, 0.3313], ["O", "4f", 0.3113, 0.3113, 0], ["O", "8j", 0.2944, 0.2944, 0.3216]], "relaxed_in": "r²SCAN+U", "starting_structure": "one between the relaxed FeTa2O6 and ZnTa2O6, both begun in the structure of FeTa2O6, which is a measured one from the Crystallography Open Database"}, "values": {"band_gap_eV": 2.64, "mixing_energy_meV_per_atom": 0.0, "interaction_parameter_eV_per_shared_site": 0.001, "formation_energy_eV_per_atom": -2.876, "net_spin_moment_μB_per_atom": 0.0, "mean_sizes_of_spin_moments_in_atomic_spheres_μB": {"Fe": 3.48}, "density_g_per_cm3": 8.28, "volume_Å3_per_atom": 11.55, "volume_above_vegards_law_percent": 0.0, "mean_nearest_neighbour_distances_Å": {"Fe–O": 2.14, "Zn–O": 2.12}}, "ground_state": {"method": "r²SCAN+U", "program": "dft", "energy_above_hull_meV_per_atom": 3}, "notes_on_the_results": {"notes": ["The cell's spins were started in the antiferromagnetic order that was found for FeTa2O6, with its ions' orbitals filled as in the end members. No other start was tried, so a lower state may exist, and a real alloy's spins may be disordered. The mixing energy is taken from each end member's own lowest state, which for ZnTa2O6 has no moments.", "The structure is the supercell's average, in FeTa2O6's symmetry, and the atoms lie up to 0.05 Å from its sites. A learned potential took the relaxation's first steps, and DFT finished it.", "The formation energy is relative to Fe's fitted energy, hcp Zn, bcc Ta and O₂'s fitted energy."]}, "run_times": {"this_property": ["r²SCAN+U single point, 11 runs: from 7 s (18 atoms, 75 k-points, light settings) to 33 s (36 atoms, 32 k-points, spin-polarised, light settings) on 4 vCPUs (AMD EPYC), summing to 3.1 min.", "r²SCAN+U single point, 4 runs (36 atoms, spin-polarised): from 15 s (32 k-points, light settings) to 57 s (96 k-points) on 16 vCPUs (AMD EPYC), summing to 1.9 min.", "r²SCAN+U search for the lowest filling of the orbitals, 2 runs (spin-polarised, light settings): 24 s (36 atoms, 12 k-points) and 31 s (18 atoms, 18 k-points) on 4 vCPUs (AMD EPYC).", "r²SCAN+U relaxation (18 atoms, 75 k-points, spin-polarised, 6 steps): 12 s on 16 vCPUs (Intel Xeon).", "r²SCAN+U single point with band energies, 3 runs (36 atoms, spin-polarised): from 26 s (16 k-points, bands at 14 k-points) to 91 s (96 k-points, bands at 55 k-points) on 16 vCPUs, summing to 2.9 min.", "r²SCAN+U+SOC single point with band energies (36 atoms, 16 k-points, bands at 14 k-points): 5.4 min on 16 vCPUs (AMD EPYC).", "The learned potential PET-MAD, first guess at the structure, which DFT may not use (18 atoms): 14 s on 4 vCPUs (Intel Xeon).", "r²SCAN single point, 2 runs (18 atoms): 8 s (75 k-points, spin-polarised) and 10 s (192 k-points) on 4 vCPUs (Intel Xeon).", "r²SCAN relaxation (18 atoms, 75 k-points, 5 steps): 10 s on 4 vCPUs (Intel Xeon).", "r²SCAN single point with band energies (18 atoms, 192 k-points, bands at 58 k-points): 8 s on 16 vCPUs (AMD EPYC).", "r²SCAN single point with band energies (18 atoms, 192 k-points, bands at 3 k-points): 12 s on 4 vCPUs (Intel Xeon).", "The learned potential PET-OMat, relaxations of the shaken end members, with the choice of their supercell (108 atoms): 44 s on 4 vCPUs (Intel Xeon).", "icet and the learned potential PET-OMat, search for a special quasirandom structure, and its relaxation to start DFT from (108 atoms): 41 s on 4 vCPUs (AMD EPYC).", "r²SCAN+U relaxation (108 atoms, 12 k-points, spin-polarised, 5 steps): 4.2 min on 16 vCPUs (AMD EPYC).", "r²SCAN+U single point (108 atoms, 45 k-points, spin-polarised): 8.8 min on 16 vCPUs (AMD EPYC).", "r²SCAN+U single point with band energies, 2 runs (108 atoms, 45 k-points, spin-polarised): 13 min (bands at 54 k-points) and 15 min (bands at 52 k-points) on 16 vCPUs (AMD EPYC).", "HSE06 single point with band energies, 2 runs (108 atoms, 8 k-points, bands at 2 k-points, spin-polarised): 7.6 to 12 min each on 32 vCPUs.", "PBEsol+U single point, 2 runs (108 atoms, 4 k-points, spin-polarised): 36 to 40 s each on 16 vCPUs (AMD EPYC).", "PBEsol+U search for the lowest filling of the orbitals (108 atoms, 4 k-points, spin-polarised, light settings): 3.9 min on 16 vCPUs (AMD EPYC).", "Together these used 26 vCPU-hours.", "Of these, the runs added for a random alloy's supercell (methods run: r²SCAN+U, a learned potential, r²SCAN, HSE06, PBEsol+U) used 24 vCPU-hours.", "A calculation may also rest on runs that weren't added for it.", "Its runs, timed or not, include those on its pure end members."]}}